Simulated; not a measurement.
{"formula": "Na4PmTb3Te8", "space_group": "R-3m", "property": "effective masses", "method": {"name": "r²SCAN+rVV10 without spin–orbit coupling or phonons, as the bare bands' conductivity masses, averaged over each edge's carriers at 300 K", "program": "Our DFT code and BoltzTraP2 26.3.1", "known_error": "We have no test with 4f electrons in the core, and in our tests against HSE06 with spin–orbit coupling, r²SCAN's mean masses were 8% off for the electrons of 12 semiconductors and 13% off for the holes of nine, which were mostly too light."}, "notes": ["A carrier's mass is the harmonic mean over directions.", "The distance to the next band is the least at one k-point, among the states within 0.1 eV of the edge.", "Spin–orbit coupling on its heavy atoms can change the masses markedly.", "Real 4f levels, which are left out, can lie within the gap, and then take the place of a band edge.", "Spin–orbit coupling splits a degenerate valence top, and can make the holes' density-of-states mass lighter.", "The calculated cell is nearly 4 copies of a smaller one. That folds the bands, so the next band can be the same one, brought from another wavevector.", "The remaining notes are on the crystal's structure and ground state.", "Pm and Tb are calculated as trivalent, with their 4f electrons held in the core, so those moments and levels are left out. Their PAW files are pslibrary's, regenerated with an added f projector that was set by agreement with VASP.", "The gap in r²SCAN+rVV10 is typically 20 to 30% too narrow, by our tests.", "With spin–orbit coupling a gap in r²SCAN+rVV10 is usually too narrow, so it needn't be nearer the real one than the gap without.", "The ground state's values with spin–orbit coupling are our DFT code's without it, plus the changes that VASP finds in r²SCAN, since our DFT code can't add it with our PAW files that hold 4f electrons in the core."], "caution": "The crystal's structure or ground state is in some doubt; see the notes after the results.", "values": {"electron_mass_mₑ": 0.47, "electron_masses_by_direction_mₑ": {"in the ab plane": 0.42, "along c": 0.63}, "electron_density_of_states_mass_mₑ": 1.1, "effective_density_of_conduction_states_at_300_K_per_cm3": 2.9e+19, "distance_to_the_next_conduction_band_eV": 0.0, "hole_mass_mₑ": 0.53, "hole_masses_by_direction_mₑ": {"in the ab plane": 0.38, "along c": 2.2}, "hole_density_of_states_mass_mₑ": 1.1, "effective_density_of_valence_states_at_300_K_per_cm3": 2.7e+19, "distance_to_the_next_valence_band_eV": 0.0}, "structure": {"cell": {"a": 8.85, "c": 22.287}, "sites": [["Na", "3a", 0, 0, 0], ["Na", "9e", 0.5, 0, 0], ["Pm", "3b", 0, 0, 0.5], ["Tb", "9d", 0.5, 0, 0.5], ["Te", "6c", 0, 0, 0.2452], ["Te", "18h", 0.1644, 0.8356, 0.0873]], "relaxed_in": "r²SCAN+rVV10", "starting_structure": "a calculated one from the Alexandria database"}, "ground_state": {"method": "r²SCAN+rVV10", "program": "our DFT code", "energy_above_hull_meV_per_atom": 1, "magnetic_order_without_4f_moments": "none"}, "notes_on_the_results": {"notes": ["Two bands meet at the conduction bottom, to within 5 meV.", "Two bands meet at the valence top, to within 5 meV.", "The remaining notes are on the crystal's structure and ground state.", "The ground state's band edges weren't searched for again with spin–orbit coupling, so its gap with that may be too wide."]}, "run_times": {"this_property": ["Our DFT code, r²SCAN+rVV10 single point with band energies, 6 runs (16 atoms, 25 k-points): from 10 s (bands at 19 k-points) to 1.7 min (bands at 251 k-points) on 16 vCPUs (Intel Xeon), summing to 4.7 min.", "BoltzTraP2, band interpolation and Boltzmann transport (16 atoms, 6 bands, 610 irreducible k-points): 8 s on 4 vCPUs (AMD EPYC).", "Together these used 76 vCPU-minutes."]}}